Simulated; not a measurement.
{"formula": "C14H28Li4O20", "space_group": "P-1", "property": "refractive index and optical absorption", "method": {"name": "r²SCAN+rVV10 by independent particles, moved to HSE06's gap, without excitons, local fields, phonons or spin–orbit coupling", "program": "dft", "known_error": "In our tests on 54 crystals with direct gaps over 1.2 eV, it missed the refractive index measured below the gap by 3% on average, while Abbe numbers were about a quarter too high, and absorption near the edge was often only half the measured."}, "notes": ["Local fields would lower the index and the absorption most for light polarised perpendicular to its chains.", "The onsets share the error of HSE06's gap. In our tests on 150 semiconductors to which it gave 1 to 4 eV, HSE06 missed the measured gap by 0.3 eV on average, and was up to about 1 eV too narrow in ionic ones.", "Coordinates of k are in the reciprocal axes of the conventional cell.", "The remaining notes are on the crystal's structure and ground state.", "The gap in r²SCAN+rVV10 is typically 20 to 30% too narrow, by our tests."], "caution": "Some of these results are doubtful; see the notes after them.", "values": {"refractive_index_at_long_wavelengths": 1.66, "electronic_permittivity": 2.76, "refractive_index_at_589_nm": 1.71, "refractive_index_at_589_nm_by_polarisation": {"at 50° from a": 1.53, "at 41° from a": 1.79, "at 31° from c": 1.8}, "birefringence_at_long_wavelengths": 0.22, "birefringence_at_589_nm": 0.268, "abbe_number": 17, "onset_of_direct_absorption_at_1_per_μm_eV": 3.75, "onset_above_band_gap_eV": 0.01, "onset_of_direct_absorption_at_10_per_μm_eV": 3.75, "direct_absorption_at_589_nm_per_μm": 0, "efficiency_of_an_ideal_solar_cell_0.5_μm_thick_by_direct_absorption_percent": 0.3}, "structure": {"cell": {"a": 6.863, "b": 9.447, "c": 9.768, "alpha": 65.63, "beta": 84.7, "gamma": 82.44}, "sites": [["Li", "2i", 0.1155, 0.2393, 0.0496], ["Li", "2i", 0.2689, 0.0046, 0.3571], ["H", "2i", 0.0387, 0.9545, 0.2115], ["H", "2i", 0.1345, 0.1672, 0.5834], ["H", "2i", 0.1677, 0.5531, 0.0555], ["H", "2i", 0.204, 0.6585, 0.8882], ["H", "2i", 0.2107, 0.2591, 0.7819], ["H", "2i", 0.2403, 0.9522, 0.1184], ["H", "2i", 0.245, 0.4125, 0.8028], ["H", "2i", 0.2796, 0.0658, 0.7054], ["H", "2i", 0.307, 0.769, 0.0271], ["H", "2i", 0.4065, 0.5156, 0.237], ["H", "2i", 0.447, 0.6846, 0.3693], ["H", "2i", 0.4166, 0.8756, 0.6731], ["H", "2i", 0.5077, 0.794, 0.078], ["H", "2i", 0.5435, 0.1182, 0.169], ["C", "2i", 0.013, 0.5469, 0.5396], ["C", "2i", 0.1374, 0.4404, 0.3542], ["C", "2i", 0.1521, 0.316, 0.2952], ["C", "2i", 0.1859, 0.6261, 0.5069], ["C", "2i", 0.2508, 0.6957, 0.6056], ["C", "2i", 0.2937, 0.5287, 0.3174], ["C", "2i", 0.3172, 0.6226, 0.3928], ["O", "2i", 0.1303, 0.1795, 0.3913], ["O", "2i", 0.1571, 0.0107, 0.1696], ["O", "2i", 0.1576, 0.6647, 0.985], ["O", "2i", 0.1584, 0.1396, 0.6896], ["O", "2i", 0.1958, 0.3526, 0.1574], ["O", "2i", 0.2537, 0.297, 0.8528], ["O", "2i", 0.2491, 0.6094, 0.7448], ["O", "2i", 0.3155, 0.827, 0.5467], ["O", "2i", 0.3884, 0.8495, 0.024], ["O", "2i", 0.472, 0.9347, 0.7213]], "relaxed_in": "r²SCAN+rVV10", "starting_structure": "a measured one from the Crystallography Open Database"}, "ground_state": {"method": "r²SCAN+rVV10", "program": "dft", "energy_above_hull_meV_per_atom": 72, "magnetic_order": "none"}, "notes_on_the_results": {"notes": ["Every transition is moved up by 0.71 eV, which makes the least direct gap 3.75 eV, as in HSE06. That is also its band gap, to within 0.02 eV.", "The transition across r²SCAN+rVV10's least direct gap, at the zone-boundary point k = (0, 0, 0.5), is weak: its Kane energy 2|p|²/m is 0.96 eV, as a mean over polarisations. The first transition at that point whose mean Kane energy is 1 eV or more lies 0.76 eV higher. But absorption is strong just above that gap, so the transition across the least direct gap doesn't describe the edge.", "Some polarisation reaches 1 per μm at 3.75 eV, but from 4.03 to 4.42 eV none does, and only at 4.89 eV do they all. The first polarisation lies at 32° from c and the last at 39° from b, 64° apart. In between, the strongest absorption falls back to 0.00 per μm, at 4.03 eV.", "Up to 11 eV, the mean ε₂, smoothed, has 6 peaks, of which the lowest in energy and the most prominent are 2.7 at 3.8 eV, 2.8 at 4.9 eV, 2.1 at 5.6 eV and 1.6 at 7.7 eV.", "A weaker band lies below the main absorption, and the onset at 1 per μm may be either's.", "The remaining notes are on the crystal's structure and ground state.", "Its volume ends 6% smaller than in the measured structure from which it began. The calculation leaves out thermal and zero-point expansion."]}, "run_times": {"this_property": ["HSE06 single point with band energies (66 atoms, 12 k-points, bands at 6 k-points): 67 s on 16 vCPUs (AMD EPYC).", "r²SCAN+rVV10 single point with independent-particle optics, 2 runs (66 atoms, 36 k-points): 42 s (1 k-point for the optics, 89 empty bands) and 14 min (147 empty bands) on 16 vCPUs (AMD EPYC).", "Together these used 4.2 vCPU-hours."]}}